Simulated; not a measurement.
{"formula": "MgMnV(PO4)2F2", "space_group": "P1", "property": "electric field gradients and quadrupole couplings", "method": {"name": "r²SCAN+U (U = 1.7 eV on Mn and 1 eV on V)", "program": "dft", "known_error": "In our tests on 74 crystals, none a known magnet or with a U, 83 quadrupole couplings lay typically 10% from the measured ones, but small ones can be far off, and in four salts with nearly degenerate d orbitals Fe's Mössbauer splittings were mostly 1.6 to 3 times too large."}, "notes": ["The gradients are for atoms at rest. Vzz is the tensor's principal value of largest size. A coupling is the size of eQVzz/h, for the isotope's tabulated quadrupole moment Q (Stone, IAEA, INDC(NDS)-0833, 2021). A site's number counts its element's sites in the structure's order.", "The gradients are those of the magnetic state, whose order, uneven filling of the orbitals or slight distortion can give a site a gradient or an asymmetry that the structure's symmetry forbids. Where it makes a site's atoms differ, the largest is given. An NQR line leaves out the hyperfine field of that order, which would split it.", "The remaining notes are on the crystal's structure and ground state.", "In our tests on oxides, the gap in r²SCAN with a U missed measured ones by 0.5 eV on average, and was about as often too wide as too narrow.", "r²SCAN+U can choose the wrong magnetic order, or give one to a crystal that really has none."], "caution": "Some of these results are doubtful; see the notes after them.", "values": {"sites": {"Mg": {"Vzz_1e21_V_per_m2": -1.29, "asymmetry": 0.25, "isotope": "25Mg", "quadrupole_coupling_size_MHz": 6.22, "highest_NQR_line_MHz": 1.84}, "Mn": {"Vzz_1e21_V_per_m2": 4.94, "asymmetry": 0.56, "isotope": "55Mn", "quadrupole_coupling_size_MHz": 39.4, "highest_NQR_line_MHz": 11.2}, "V": {"Vzz_1e21_V_per_m2": 6.56, "asymmetry": 0.51, "Vzz_axis": "towards a neighbouring O", "isotope": "51V", "quadrupole_coupling_size_MHz": 8.24, "highest_NQR_line_MHz": 1.72}, "P1": {"Vzz_1e21_V_per_m2": 2.37, "asymmetry": 0.5}, "P2": {"Vzz_1e21_V_per_m2": 3.4, "asymmetry": 0.93}, "O1": {"Vzz_1e21_V_per_m2": 8.97, "asymmetry": 0.51, "isotope": "17O", "quadrupole_coupling_size_MHz": 5.55, "highest_NQR_line_MHz": 1.59}, "O2": {"Vzz_1e21_V_per_m2": 10.1, "asymmetry": 0.11, "isotope": "17O", "quadrupole_coupling_size_MHz": 6.24, "highest_NQR_line_MHz": 1.87}, "O3": {"Vzz_1e21_V_per_m2": 9.41, "asymmetry": 0.13, "isotope": "17O", "quadrupole_coupling_size_MHz": 5.82, "highest_NQR_line_MHz": 1.74}, "O4": {"Vzz_1e21_V_per_m2": 9.41, "asymmetry": 0.48, "isotope": "17O", "quadrupole_coupling_size_MHz": 5.83, "highest_NQR_line_MHz": 1.68}, "O5": {"Vzz_1e21_V_per_m2": 8.95, "asymmetry": 0.21, "isotope": "17O", "quadrupole_coupling_size_MHz": 5.54, "highest_NQR_line_MHz": 1.65}, "O6": {"Vzz_1e21_V_per_m2": 9.05, "asymmetry": 0.41, "isotope": "17O", "quadrupole_coupling_size_MHz": 5.6, "highest_NQR_line_MHz": 1.63}, "O7": {"Vzz_1e21_V_per_m2": 10.0, "asymmetry": 0.1, "isotope": "17O", "quadrupole_coupling_size_MHz": 6.2, "highest_NQR_line_MHz": 1.85}, "O8": {"Vzz_1e21_V_per_m2": 8.72, "asymmetry": 0.08, "isotope": "17O", "quadrupole_coupling_size_MHz": 5.4, "highest_NQR_line_MHz": 1.62}, "F1": {"Vzz_1e21_V_per_m2": 9.17, "asymmetry": 0.05}, "F2": {"Vzz_1e21_V_per_m2": 7.79, "asymmetry": 0.52}}}, "structure": {"cell": {"a": 5.265, "b": 5.277, "c": 7.464, "alpha": 105.65, "beta": 109.98, "gamma": 97.18}, "sites": [["Mg", "1a", 0, 0, 0], ["Mn", "1a", 0.411, 0.0818, 0.7997], ["V", "1a", -0.0662, 0.5943, 0.3315], ["P", "1a", 0.3063, 0.6287, 0.0582], ["P", "1a", 0.5715, 0.5413, 0.5961], ["O", "1a", 0.1118, 0.7366, 0.1668], ["O", "1a", 0.2737, 0.4823, 0.4372], ["O", "1a", 0.2501, 0.7733, 0.9007], ["O", "1a", 0.2192, 0.3184, 0.9714], ["O", "1a", 0.6019, 0.3645, 0.7243], ["O", "1a", 0.68, 0.8409, 0.7302], ["O", "1a", 0.6146, 0.7227, 0.1986], ["O", "1a", 0.7584, 0.4771, 0.4705], ["F", "1a", 0.078, -0.0619, 0.5223], ["F", "1a", 0.7995, 0.2394, 0.112]], "relaxed_in": "r²SCAN+U (U = 1.7 eV on Mn and 1 eV on V)", "starting_structure": "a calculated one from the Materials Project"}, "ground_state": {"method": "r²SCAN+U", "program": "dft", "energy_above_hull_meV_per_atom": 61, "magnetic_order": "antiferromagnetic"}, "notes_on_the_results": {"notes": ["By Löwdin's projections, V's d orbitals hold 3.01 electrons, and dxy + dx²−y² − (dxz + dyz)/2 − dz² is +0.55, with z along the axis of Vzz. These counts move charge from anions to cations, so they compare only between sites with like neighbours, and to about 0.03 electron. A positive imbalance makes Vzz more positive, but uneven p orbitals, which aren't counted, often outweigh it.", "Where the asymmetry is near 1, Vzz's sign and axis say little.", "The remaining notes are on the crystal's structure and ground state.", "The crystal's relaxation moved far from the starting structure.", "Another structure of this formula, one from the Materials Project in space group P-1, lies 6 meV per atom below the crystal.", "The electrons with a U may settle in several states, and this is the lowest that a search found in this cell."]}, "run_times": {"this_property": ["r²SCAN+U single point with electric field gradients (30 atoms, 135 k-points, spin-polarised): 48 s on 16 vCPUs (AMD EPYC).", "r²SCAN+U single point (30 atoms, 135 k-points, spin-polarised): 76 s on 16 vCPUs (AMD EPYC).", "Together these used 33 vCPU-minutes."]}}